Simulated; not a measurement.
{"formula": "CrP3O9", "space_group": "P-6c2", "property": "lattice thermal conductivity", "of": {"temperature_K": 300}, "method": {"name": "harmonic phonons by finite displacements in r²SCAN+U", "program": "Our DFT code for the forces and phonopy 4.13 for the interpolation, with our own scripts for the force constants and sums", "known_error": "In our tests of r²SCAN, 11 of 136 crystals with a measured structure had an imaginary mode, and in 7 crystals whose lowest mode was at 20i to 73i cm⁻¹, VASP's lay within 9 cm⁻¹ of it."}, "notes": ["Its magnetic state has less symmetry than its space group, as has any distortion that comes with it, which can split modes, and where it makes two kinds of one named point, the softer is listed.", "The remaining notes are on the crystal's structure and ground state.", "In our tests on oxides, the gap in r²SCAN with a U missed measured ones by 0.5 eV on average, and was about as often too wide as too narrow.", "r²SCAN+U can choose the wrong magnetic order, or give one to a crystal that really has none."], "caution": "Some of these results are doubtful; see the notes after them.", "structure": {"cell": {"a": 6.527, "c": 9.551}, "sites": [["Cr", "2a", 0, 0, 0], ["P", "6k", 0.1097, 0.3793, 0.25], ["O", "6k", 0.0902, 0.6118, 0.25], ["O", "12l", 0.0046, 0.2512, 0.1168]], "relaxed_in": "r²SCAN+U (U = 1 eV on Cr)", "starting_structure": "a calculated one from the Materials Project"}, "values": {"conductivity_W_per_m_K": null}, "ground_state": {"method": "r²SCAN+U", "program": "our DFT code", "energy_above_hull_meV_per_atom": 19, "magnetic_order": "antiferromagnetic"}, "notes_on_the_results": {"notes": ["No conductivity was calculated, since the Boltzmann equation needs every phonon to be real.", "There are imaginary modes at 2 of the 6 wavevectors that were calculated. The lowest calculated mode is 40i cm⁻¹ at M. It has 91% of its kinetic energy on O. O moves furthest. So the crystal would distort at 0 K, unless zero-point motion prevents it. Heat can make such a structure stable, which harmonic phonons can't show.", "The remaining notes are on the crystal's structure and ground state.", "The crystal lies 19 meV per atom above another structure of this formula, a measured one (COD 2106239) in space group P2_1/c."]}, "run_times": {"this_property": ["Our DFT code, r²SCAN+U single point, 194 runs (spin-polarised): from 9 s (52 atoms, 16 k-points) to 2.0 min (104 atoms, 8 k-points) on 16 vCPUs, summing to 2.5 h.", "Our DFT code, PBEsol+U single point (52 atoms, 12 k-points, spin-polarised): 31 s on 4 vCPUs (Intel Xeon).", "Our DFT code, PBEsol+U single point (52 atoms, 60 k-points, spin-polarised): 36 s on 16 vCPUs (Intel Xeon).", "Our DFT code, PBEsol+U relaxation (52 atoms, 12 k-points, spin-polarised, 6 steps): 11 s on 16 vCPUs (AMD EPYC).", "Our DFT code, PBEsol+U single point with band energies, 3 runs (52 atoms, 60 k-points, spin-polarised): from 17 s (bands at 7 k-points) to 1.7 min (bands at 55 k-points) on 16 vCPUs, summing to 2.6 min.", "Our DFT code, PBEsol+U DFPT permittivity and Born charges with their ground state (52 atoms, 12 k-points, further k-points of its own for the field's response, spin-polarised): 68 s on 16 vCPUs (Intel Xeon).", "phonopy, phonon spectrum and thermal properties from given force constants (26 atoms): 10 s on 4 vCPUs (AMD EPYC).", "phonopy, phonon density of states from given force constants (26 atoms): 5 s on 4 vCPUs (AMD EPYC).", "Together these used 41 vCPU-hours."]}}